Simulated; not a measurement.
{"formula": "Sr6Ca12Mg", "space_group": "R-3", "property": "orbital make-up of the electronic states", "method": {"name": "r²SCAN, with Löwdin's projections of the states", "program": "our DFT code", "known_error": "In our tests on 61 crystals, our DFT code and VASP agreed within 0.05 eV on a centre and 1 point on a share nine times in ten, but another choice of orbitals often changes a share by 10 to 60% of itself, and typically moves a centre by 0.1 eV, or by 0.3 for an early metal's d and 0.7 for a metal's p."}, "notes": ["Our DFT code projects the states on free atoms' orbitals, made orthogonal by Löwdin's method, and our own script averages over energy, so counts and shares are approximate.", "Densities of states are of both spins, and are converged to about 5%, except beside narrow peaks and in dips. Those at the Fermi level are averaged over about 0.1 eV, so beside a steep edge they take in its tail.", "The rest of the states lies in shells that aren't named, such as most elements' outer s, or in no orbital, as between the atoms. Most metals' empty p shells aren't projected on, so their neighbours' counts and shares take in part of that weight.", "The empty d shells of Sr and Ca are projected on for the shares, and not for the counts.", "The d shells of Sr and Ca are wide enough to take in part of the neighbours' states, so their weight at the Fermi level can be too high."], "structure": {"cell": {"a": 13.771, "c": 16.33}, "sites": [["Sr", "18f", 0.0338, 0.4382, 0.709], ["Ca", "18f", 0.0401, 0.1788, 0.812], ["Ca", "18f", 0.0635, 0.8607, 0.4083], ["Mg", "3a", 0, 0, 0]], "relaxed_in": "r²SCAN", "starting_structure": "a calculated one from the Alexandria database"}, "values": {"states_at_the_fermi_level_per_eV_per_atom": 1.29, "mean_states_per_eV_per_atom_in_ranges_from_the_fermi_level": {"−1.5 to 0 eV": 0.78, "−0.3 to 0 eV": 0.99, "0 to 0.3 eV": 1.36, "0 to 1.5 eV": 1.58}, "shares_at_the_fermi_level_percent": {"Ca 3d": 39, "Sr 4d": 33, "the rest": 28}, "states_at_the_fermi_level_per_eV_per_atom_of_its_element": {"Sr 4d": 1.35, "Ca 3d": 0.79}}, "ground_state": {"method": "r²SCAN", "program": "our DFT code", "energy_above_hull_meV_per_atom": 96, "magnetic_order": "none"}, "notes_on_the_results": {"notes": ["This analysis names no shell of its elements.", "Within 1.5 eV of the Fermi level the density of states, per eV and atom and averaged over about 0.1 eV, is highest (1.81) at +0.60 eV. Within 1.5 eV of the Fermi level it is lowest (0.49) at −1.45 eV."]}, "run_times": {"this_property": ["Our DFT code, r²SCAN single point with density of states (19 atoms, 4×4×4 k-mesh, 7×7×7 k-mesh for the density of states): 2.3 min on 16 vCPUs (Intel Xeon)."]}}